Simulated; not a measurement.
{"formula": "Cs2Ni3S4", "space_group": "P6_3/mmc", "property": "relaxed structure and formation energy", "method": {"name": "r²SCAN+rVV10", "program": "dft", "known_error": "On compounds with a large volume per atom in our tests, it missed measured formation enthalpies by 0.06 eV per atom and volumes by 1.7% on average. Its competing phases and elements may have used any of our builds. Put on one zero, their energies agreed within 0.13 meV per atom in nine of ten, but about one magnetic run in fifty ended in another state."}, "notes": ["A learned potential took the relaxation's first steps, and DFT finished it. No distortion of lower symmetry was looked for, except any that an order of spins or orbitals brings, so the crystal may be unstable against one.", "The hull is built from a list of measured and predicted phases of these elements, in the same method. Most of those were relaxed by a learned potential and then loosely by DFT, which in a few left the potential's cell as it was.", "In our tests the cohesive energies of 22 transition metals missed by 0.4 eV per atom on average, and a compound carries its elements' errors in proportion.", "A label such as S1 counts that element's sites, in the structure's order.", "The formation energy is relative to bcc Cs, ferromagnetic fcc Ni and orthorhombic S₈.", "The gap in r²SCAN+rVV10 is typically 20 to 30% too narrow, by our tests."], "structure": {"cell": {"a": 5.81, "c": 14.951}, "sites": [["Cs", "4f", "1/3", "2/3", 0.0877], ["Ni", "6h", 0.8337, 0.6674, 0.25], ["S", "4e", 0, 0, 0.1548], ["S", "4f", "1/3", "2/3", 0.6548]], "relaxed_in": "r²SCAN+rVV10", "before_relaxation": {"source": "a calculated one from the Materials Project", "space_group": "P6_3/mmc", "cell": {"a": 5.849, "c": 15.217}, "sites": [["Cs", "4f", "1/3", "2/3", 0.0891], ["Ni", "6h", 0.8336, 0.6672, 0.25], ["S", "4e", 0, 0, 0.1569], ["S", "4f", "1/3", "2/3", 0.6567]]}}, "values": {"formation_energy_eV_per_atom": -0.906, "energy_above_hull_meV_per_atom": 0, "cohesive_energy_eV_per_atom": 4.08, "band_gap_eV": 1.12, "gap_is_direct": false, "least_direct_gap_eV": 1.27, "density_g_per_cm3": 4.33, "volume_Å3_per_atom": 24.28, "magnetic_order": "none", "dimensions_of_bonding": 3, "is_polar": false, "nearest_neighbours_Å": {"Ni–S": 2.2, "Cs–S": 3.5}, "neighbours": {"Cs": "7 S (6 at 3.50 and 1 at 3.63 Å)", "Ni": "4 S at 2.20 Å [NiS₄ square, angles 81 to 99°]", "S1": "3 Ni at 2.20 Å and 3 Cs at 3.50 Å", "S2": "3 Ni at 2.20 Å and 4 Cs (3 at 3.50 and 1 at 3.63 Å)"}, "shortest_distances_of_other_pairs_Å": {"Ni–Ni": 2.9, "Cs–Ni": 3.79}, "lowest_mixture_of_other_formulas": [{"formula": "CsNi2S3", "space_group": "P-3m1", "share_of_atoms": 0.444, "formation_energy_eV_per_atom": -0.773, "structure_is_from": "Alexandria"}, {"formula": "CsNi2S2", "space_group": "I4/mmm", "share_of_atoms": 0.37, "formation_energy_eV_per_atom": -0.752, "structure_is_by_analogy": true}, {"formula": "Cs2NiS2", "space_group": "Ibam", "share_of_atoms": 0.185, "formation_energy_eV_per_atom": -1.01, "structure_is_by_analogy": true}], "energy_above_that_mixture_meV_per_atom": -96}, "notes_on_the_results": {"notes": ["Through its 4 S, Ni shares edges with 4 Ni. That count leaves out Cs.", "Another structure of this formula, one from the Materials Project in space group Fmmm, lies 3 meV per atom below the crystal, which counts as a tie, and its volume is about 3% smaller.", "The relaxed crystal is itself among the listed phases, one from the Materials Project, and the Materials Project or the COD lists a sample in its space group.", "No moments survive from a start with parallel spins.", "The band gap is indirect, from K to a point near k = (0.21, 0.16, 0). The least direct gap lies at a point near k = (0.21, 0.21, 0). Here k is in the reciprocal axes of the conventional cell."]}, "run_times": {"relaxation_and_ground_state": ["r²SCAN+rVV10 single point, 2 runs (18 atoms): 20 s (147 k-points) and 24 s (32 k-points, spin-polarised) on 4 vCPUs (AMD EPYC).", "r²SCAN+rVV10 relaxation (18 atoms, 32 k-points, 5 steps): 9 s on 16 vCPUs (AMD EPYC).", "r²SCAN+rVV10 single point with band energies, 3 runs (18 atoms, 32 k-points): from 8 s (bands at 33 k-points) to 21 s (bands at 42 k-points) on 16 vCPUs, summing to 47 s.", "Together these used 18 vCPU-minutes."]}}